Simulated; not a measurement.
{"formula": "K2TeBr6", "space_group": "P4/mnc", "property": "Bader charges", "method": {"name": "r²SCAN+rVV10, with Bader's analysis of the density", "program": "our DFT code", "known_error": "In our tests on over 100 crystals, our DFT code's and VASP's mean charges of an element differed by 0.01 e in the median, and by about 0.3 e at most, in perchlorates, where our DFT code's match a calculation with all the electrons."}, "notes": ["A Bader charge is not an oxidation state: in a salt it's usually smaller, and in an alloy it also counts how the atoms share the space.", "Our own script averages the atoms' charges, and gives any maximum of the density on a bond between two like atoms of a non-metal or metalloid to those atoms.", "The values leave out spin–orbit coupling.", "The remaining notes are on the crystal's structure and ground state.", "A real form can lie above another if it is made at high pressure or temperature. DFT can also misrank two forms, as r²SCAN puts rutile above anatase, and hcp Co above bcc.", "The gap of a halide in r²SCAN+rVV10 is typically 25 to 35% too narrow, by our tests.", "With spin–orbit coupling a gap in r²SCAN+rVV10 is usually too narrow, so it needn't be nearer the real one than the gap without."], "structure": {"cell": {"a": 7.317, "c": 11.037}, "sites": [["K", "4d", 0, 0.5, 0.25], ["Te", "2a", 0, 0, 0], ["Br", "4e", 0, 0, 0.2464], ["Br", "8h", 0.1979, 0.3129, 0]], "relaxed_in": "r²SCAN+rVV10", "starting_structure": "a calculated one from the Materials Project"}, "values": {"mean_charges_e": {"K": 0.88, "Te": 1.42, "Br": -0.53}, "mean_basin_volumes_Å3": {"K": 23.3, "Te": 19.3, "Br": 38.2}}, "ground_state": {"method": "r²SCAN+rVV10", "program": "our DFT code", "energy_above_hull_meV_per_atom": 8, "magnetic_order": "none"}, "notes_on_the_results": {"notes": ["The remaining notes are on the crystal's structure and ground state.", "The crystal lies 8 meV per atom above another structure of this formula, a measured one (COD 2107057) in space group P2_1/c."]}, "run_times": {"this_property": ["Our DFT code, r²SCAN+rVV10 single point with Bader charges (18 atoms, 64 k-points): 27 s on 4 vCPUs (AMD EPYC)."]}}